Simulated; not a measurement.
{"material": "amorphous Ti₉₁Ta₉ oxide", "family": "optical oxide films and glasses", "design": {"base": "Ti", "second": "Ta", "second_percent": 9, "third": null, "third_percent": 0, "fourth": null, "fourth_percent": 0}, "nominal_atomic_percent": {"O": 67.16, "Ta": 2.96, "Ti": 29.89}, "method": "One cell of this glass, which learned potentials quenched from the melt and DFT then relaxed. One cell's values scatter about the glass's. Springs kept the hot anions from pairing. So fast a quench leaves more disorder than a real glass has, and the composition may really crystallise or unmix. VASP then calculated the cells in r²SCAN+rVV10 at one k-point, without spin. A learned potential proposes how the ions follow a strain or a field, and directions in which it slides are pinned. That can leave one cell's modulus a fifth too high. The moduli are Voigt's averages, an upper bound. Neighbours are counted within 1.32 times the cation's usual distance to its three nearest anions, and their means are over the cations. The mean bond length averages each kind of bond's median. The formation energy is from the elements' crystals and molecules, with no correction. The electrons' responses are plain r²SCAN's. The spectrum is of independent electrons on a finer mesh, with the empty bands raised by HSE06's shift. Tauc's line is fitted where α is 30,000 to 200,000 per cm, and no gap is given where it ends well below the cells' lowest transitions. The index is at 633 nm, from ε∞ in a finite field, with that spectrum's dispersion.", "check_against_measurements": {"summary": "Against measurements on dense films and bulk glasses of oxides and oxynitrides, this method's mean error, and its root-mean-square error in a change, were: density 1% low and 5% (45 cases); Young's modulus 18% low and 21% (29 cases); index 1% high and 3% (34 cases); dielectric constant κ 3% low and 37% (76 cases); Tauc gap 13% low and 23% (31 cases, and 1 with no value). Over amorphous materials of all sorts, they were 1% high and 2% for 50 bond lengths, and 1% high and 13% for 53 coordination numbers. No formation energy or thermal conductivity was compared.", "properties": {"density": {"bar": "met", "least_change_taken_as_resolved": "12%"}, "Young's modulus": {"bar": "missed, with an error in a change of 21% (23% among films), against a bar of 11% and 64% for predicting no change", "least_change_taken_as_resolved": "26%"}, "refractive index": {"bar": "missed, with an error in a change of 4.1% among films, against a bar of 3.5% and 19% for predicting no change", "least_change_taken_as_resolved": "7%"}, "dielectric constant κ": {"bar": "missed, with an error in a change of 37% (45% among films), against a bar of 15% and 90% for predicting no change", "least_change_taken_as_resolved": "57%"}, "Tauc gap": {"bar": "missed, with an error in a change of 23%, against a bar of 9% and 39% for predicting no change", "least_change_taken_as_resolved": "26%"}, "mean bond length": {"bar": "missed, with an error in a change of 2.7% among films, against a bar of 2% and 22% for predicting no change", "least_change_taken_as_resolved": "4%"}, "mean coordination number": {"bar": "missed, with an error in a change of 13% (15% among films), against a bar of 10% and 69% for predicting no change", "least_change_taken_as_resolved": "17%"}}}, "atoms_in_the_cell": {"O": 68, "Ta": 4, "Ti": 29}, "density_g_per_cm3": 4.52, "youngs_modulus_gpa": 112.127, "mean_coordination": 5.636, "mean_bond_length_angstrom": 1.946, "formation_energy_ev_per_atom": -3.236, "static_dielectric_constant": 30.315, "refractive_index": 2.383, "tauc_gap_ev": 4.023, "bulk_modulus_gpa": 85.215, "shear_modulus_gpa": 43.776, "electronic_dielectric_constant": 5.34, "hse06_gap_between_levels_at_gamma_ev": 3.862, "failures": [], "structure_from_the_learned_potential": {"cubic_cell_side_angstrom": 10.474, "positions_angstrom": {"O": [[5.74, 6.432, 6.305], [5.093, 4.414, 8.727], [0.849, 6.0, 2.71], [6.925, 5.828, 8.407], [9.178, 2.308, 6.027], [5.045, 8.748, 6.539], [3.529, 6.164, 5.024], [3.302, 9.696, 0.633], [10.332, 8.253, 4.312], [5.468, 8.114, 1.16], [4.971, 5.707, 0.256], [10.221, 6.595, 9.27], [1.663, 3.541, 1.668], [8.656, 4.51, 4.006], [1.776, 9.672, 3.11], [3.306, 0.603, 6.344], [9.781, 0.016, 2.856], [1.271, 8.543, 9.278], [8.311, 6.912, 3.288], [0.605, 0.17, 0.416], [5.781, 0.123, 10.178], [4.285, 3.952, 6.365], [6.429, 8.46, 9.137], [7.274, 1.772, 3.151], [5.881, 6.735, 3.156], [6.914, 2.865, 7.016], [8.09, 5.219, 6.361], [10.366, 9.32, 7.078], [2.414, 8.437, 6.084], [4.704, 2.695, 3.821], [4.778, 10.065, 3.512], [3.174, 7.237, 0.084], [2.441, 1.429, 2.713], [8.359, 10.367, 5.192], [10.43, 2.641, 3.591], [7.613, 6.378, 0.453], [6.75, 4.309, 1.703], [6.933, 10.138, 7.512], [1.763, 2.797, 6.516], [10.213, 4.54, 7.514], [6.158, 4.59, 4.804], [2.612, 3.76, 8.537], [4.663, 1.411, 1.678], [2.57, 3.711, 4.048], [8.905, 9.138, 9.832], [3.858, 3.373, 0.445], [0.829, 0.547, 5.213], [1.862, 5.286, 10.208], [8.421, 1.264, 8.48], [4.056, 4.898, 2.578], [7.502, 7.912, 5.379], [8.339, 0.786, 0.433], [0.615, 4.835, 5.26], [6.562, 2.758, 10.175], [5.976, 0.978, 5.618], [8.402, 4.264, 9.451], [8.024, 9.053, 2.15], [2.544, 6.027, 7.538], [4.71, 1.598, 8.23], [8.528, 7.495, 7.662], [1.525, 0.543, 8.071], [9.116, 3.095, 1.312], [0.344, 8.091, 1.293], [3.766, 9.667, 8.665], [0.256, 2.718, 9.699], [2.971, 7.6, 2.739], [2.757, 1.603, 9.826], [4.491, 7.122, 8.431]], "Ta": [[8.904, 2.493, 9.971], [0.948, 4.245, 3.392], [6.067, 4.475, 6.997], [4.336, 6.663, 1.927]], "Ti": [[2.057, 10.314, 9.822], [3.406, 10.29, 2.385], [1.51, 9.974, 6.479], [7.194, 7.433, 1.818], [0.762, 0.903, 3.509], [3.659, 5.58, 9.205], [1.897, 3.371, 10.316], [7.369, 10.236, 9.364], [4.289, 4.53, 4.626], [6.574, 4.843, 10.344], [2.825, 1.919, 7.77], [4.913, 0.088, 6.983], [4.629, 8.599, 9.82], [7.785, 1.135, 6.491], [1.221, 7.081, 10.425], [1.075, 7.868, 3.0], [9.496, 9.983, 1.103], [3.582, 2.952, 2.257], [1.523, 4.484, 7.009], [3.692, 7.233, 6.486], [9.388, 4.008, 5.689], [9.93, 8.387, 8.511], [8.653, 8.926, 4.13], [5.0, 1.874, 10.203], [7.947, 3.389, 2.641], [6.566, 7.774, 7.337], [7.227, 6.225, 4.586], [5.688, 1.199, 3.765], [8.829, 5.69, 8.248]]}}, "structure_relaxed_by_dft": {"cubic_cell_side_angstrom": 10.554, "positions_angstrom": {"O": [[5.975, 6.619, 6.572], [4.852, 4.536, 8.488], [0.658, 6.002, 2.721], [7.027, 5.396, 8.643], [9.285, 2.401, 6.159], [5.036, 8.894, 6.596], [3.821, 6.3, 5.124], [3.367, 9.743, 0.608], [10.36, 8.306, 4.295], [5.488, 8.143, 1.077], [5.104, 5.687, 0.184], [10.267, 6.618, 9.389], [1.655, 3.6, 1.692], [9.224, 4.327, 3.953], [1.923, 9.652, 3.035], [3.288, 0.547, 6.415], [9.912, 10.496, 2.856], [1.257, 8.558, 9.365], [8.133, 6.734, 3.392], [0.63, 0.09, 0.448], [5.875, 0.265, 10.168], [4.385, 3.9, 6.255], [6.427, 8.595, 9.089], [7.333, 1.831, 3.315], [5.714, 7.067, 3.198], [6.918, 2.891, 7.026], [8.181, 5.195, 6.512], [10.381, 9.266, 7.143], [2.406, 8.437, 6.223], [4.755, 2.771, 3.784], [4.887, 10.233, 3.428], [3.19, 7.246, 0.143], [2.539, 1.447, 2.771], [8.516, 0.08, 5.233], [0.217, 2.428, 3.575], [7.704, 6.553, 0.505], [6.957, 4.438, 1.854], [7.099, 10.226, 7.506], [1.839, 2.768, 6.508], [10.34, 4.574, 7.632], [6.248, 4.816, 4.858], [2.483, 3.701, 8.607], [4.655, 1.545, 1.559], [2.58, 3.909, 3.986], [8.956, 9.184, 9.899], [3.792, 3.489, 0.362], [0.867, 0.383, 5.263], [1.832, 5.315, 10.26], [8.4, 1.359, 8.591], [4.245, 4.933, 2.523], [7.505, 8.272, 5.367], [8.426, 0.735, 0.437], [0.69, 4.826, 5.343], [6.549, 2.944, 10.257], [5.995, 0.986, 5.704], [8.734, 4.348, 9.838], [8.107, 9.077, 2.249], [2.591, 5.974, 7.525], [4.644, 1.683, 8.276], [8.505, 7.438, 7.814], [1.486, 0.493, 8.152], [9.201, 2.951, 1.456], [0.318, 8.129, 1.289], [3.783, 9.79, 8.74], [0.257, 2.596, 9.85], [2.861, 7.377, 2.762], [2.731, 1.576, 9.946], [4.35, 7.222, 8.554]], "Ta": [[9.001, 2.498, 10.138], [0.796, 4.241, 3.425], [6.137, 4.552, 7.001], [4.282, 6.699, 1.801]], "Ti": [[2.097, 10.375, 9.892], [3.484, 10.454, 2.321], [1.451, 9.947, 6.597], [7.211, 7.528, 1.904], [0.895, 0.755, 3.537], [3.661, 5.588, 9.251], [1.881, 3.401, 10.417], [7.439, 10.348, 9.43], [4.269, 4.573, 4.62], [6.793, 4.95, 0.047], [2.746, 1.906, 7.839], [4.871, 0.166, 7.074], [4.649, 8.633, 9.846], [7.869, 1.27, 6.599], [1.181, 7.097, 10.499], [1.027, 7.844, 2.992], [9.615, 10.009, 1.099], [3.573, 3.071, 2.236], [1.558, 4.472, 7.071], [3.75, 7.318, 6.622], [9.498, 4.116, 5.828], [9.951, 8.358, 8.607], [8.786, 9.228, 4.18], [5.017, 1.984, 10.261], [8.087, 3.4, 2.762], [6.747, 8.218, 7.197], [6.829, 6.604, 4.599], [5.728, 1.267, 3.892], [8.869, 5.62, 8.374]]}}, "run_times": ["melt and quench on the learned potential PET-MAD-S 1.6, 6 runs (97 to 101 atoms): 7,285 to 7,803 s each on 4 vCPUs (AMD EPYC).", "r²SCAN+rVV10 relaxation in VASP, 6 runs (97 to 101 atoms): 778 to 4,375 s each on 16 vCPUs (AMD EPYC, Intel Xeon).", "r²SCAN response to a field in VASP, 4 runs (97 to 101 atoms): 805 to 1,742 s each on 16 vCPUs (AMD EPYC, Intel Xeon).", "r²SCAN+rVV10 force constants in VASP, 4 runs (97 to 101 atoms): 561 to 3,274 s each on 16 vCPUs (AMD EPYC, Intel Xeon).", "r²SCAN+rVV10 elastic constants in VASP, 6 runs (97 to 101 atoms): 1,169 to 2,412 s each on 16 vCPUs (AMD EPYC, Intel Xeon).", "HSE06 levels in VASP, 4 runs (97 to 101 atoms): 180 to 330 s each on 16 vCPUs (AMD EPYC, Intel Xeon).", "r²SCAN optical spectrum in VASP, 4 runs (97 to 101 atoms): 618 to 795 s each on 16 vCPUs (AMD EPYC, Intel Xeon)."]}